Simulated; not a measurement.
{"title": "Diffusion of Os through TiN, by Ti vacancies", "series": ["Guests in TiN, on the Ti site", "Os in conducting nitrides, on a metal's site"], "method": "Plane-wave PAW DFT in our DFT code, in a neutral periodic cell of the ideal crystal, of fixed size, at 0 K, with no zero-point energy or spin–orbit coupling. The learned potential PET-OMat-S 1.0 proposed starting structures, and gives none of the values. r²SCAN relaxed them with quicker settings: a 2×2×2 k-mesh, a smearing of 0.2 eV, coarser grids, larger cores for a host's late metals, and plane waves that fade out around 390 eV. r²SCAN's energies are single points at those structures, on a 6×6×6 mesh (interpolated from a coarser one) with that cutoff at 570 eV and a search for lower electronic and magnetic states, and are extrapolated from a smearing of 0.1 eV to none. PBEsol, RPBE and optB86b-vdW gave single points on the coarse mesh, with spin only where r²SCAN has moments and with those structures stretched to each one's own lattice, and take r²SCAN's correction for the mesh.", "search": "The potential found 4 forms and tried 34 paths between them. r²SCAN then made 5 relaxations, screened the saddles that could matter by single points, and made 5 climbing-image elastic bands, from bent starts. No saddle's vibrations were calculated. The search allows one vacancy, within 5.4 Å of the guest, and at most one host atom on a wrong site, so it leaves out clusters of vacancies. This is diffusion through the perfect lattice, while in a real film grain boundaries are often much faster.", "definitions": "The migration barrier is the highest saddle of the lowest path found on which the guest can travel without end, over the defect's lowest form. The pair has to travel as a whole, so the vacancy must also get round the guest, or leave it and come back. A binding energy is positive where the two attract. The activation energies are the highest saddle over the lone guest on its site, with and without the cost of making the vacancy, and hold at low temperature while few guests are paired. But where a vacancy costs less than the binding energy, most guests on these sites are paired in equilibrium, so the one with equilibrium vacancies counts from the pair, and equals the migration barrier. Clusters aren't allowed for. A guest that prefers another sort of site has to pay that difference too. A removed host atom goes to a reservoir at either of two limits. Each is where the host meets that pure element (hexagonal close-packed Ti; N₂ gas) or, if that comes first, where the other element's vacancies cost nothing. Each method has its own limits, which are named as in r²SCAN. These are outer bounds, which ignore antisites, the host's other compounds and any that the guest would form. A relaxation volume is by how much the defect would swell a free crystal, and directions are on the conventional cell's three axes.", "known_errors": "Against measurements, the main method's activation energies with equilibrium vacancies, taken at a pure element's chemical potential or midway between the two and not at these records' narrower limits, were 51% off on average (2.25 eV, and at worst 101% too high, for Mo in MoSi₂) for 10 cases in TiC, ZrC, NbC, NiAl, MoSi₂, TiSi₂, CoSi₂ and TiN, and 9 were too high. That misses our mark for the values. The other functionals erred alike. The cell's size and the search's limits explain a part. The rest, which wasn't tested, is probably that real samples are off stoichiometry, and diffuse by clusters of defects or along boundaries. So diffusion in a real film may be many decades faster. The barrier wasn't checked apart from the other terms. In tests, a final mesh 1.6 times as dense moved 9 barriers by 0.01 eV on average (0.4% of their size, and 0.03 eV at most), and 21 vacancies' formation energies by 0.03 eV on average (1.4% of their size, and 0.13 eV at most). Cells of twice the size moved 14 barriers by 0.09 eV on average (3.0% of their size, and 0.39 eV at most), and 12 vacancies' formation energies by 0.07 eV on average (2.3% of their size, and 0.29 eV at most). VASP in our DFT code's place moved 7 barriers by 0.01 eV on average (0.3% of their size, and 0.02 eV at most), and 4 vacancies' formation energies by 0.01 eV on average (0.3% of their size, and 0.02 eV at most). The search can miss a lower path or form. Of 53 routes that a test searched again, twice as hard and with other potentials, 4 ended with a saddle or a resting form over 0.1 eV lower, and 2 with one that much higher, by up to 23% of the barrier. Binding energies are less sure in proportion. The denser mesh moved 7 of them by 0.03 eV on average (9% of their size, and 0.06 eV at most), and the larger cells moved 10 by 0.04 eV (10%, and 0.14 eV at most).", "host": {"name": "TiN", "structure": "rock salt", "space_group": "Fm-3m (225)", "r²SCAN lattice constants, Å": [4.232, 4.232, 4.232], "r²SCAN bulk modulus, GPa": 296, "supercell": "128 sites, at least 11.97 Å from their images", "formation energy, eV per atom": {"r²SCAN": -1.95, "PBEsol": -1.93, "RPBE": -1.52, "optB86b-vdW": -1.94}, "r²SCAN mean Bader charges, e": {"Ti": 1.83, "N": -1.83}, "r²SCAN chemical potentials, in eV from the pure elements'": {"Ti-rich (where N vacancies cost nothing)": {"Ti": -0.89, "N": -3.01}, "N-rich (where Ti vacancies cost nothing)": {"Ti": -3.1, "N": -0.8}}}, "values": {"migration barrier, eV": {"r²SCAN": 3.61, "PBEsol": 3.77, "RPBE": 3.27, "optB86b-vdW": 3.62}, "vacancy's formation energy, eV": {"against pure Ti": {"r²SCAN": 3.1, "PBEsol": 3.63, "RPBE": 2.75, "optB86b-vdW": 3.46}, "Ti-rich (where N vacancies cost nothing)": {"r²SCAN": 2.22, "PBEsol": 2.54, "RPBE": 1.76, "optB86b-vdW": 2.52}, "N-rich (where Ti vacancies cost nothing)": {"r²SCAN": 0.0, "PBEsol": 0.0, "RPBE": 0.0, "optB86b-vdW": 0.0}}, "activation energy with equilibrium vacancies, eV": {"Ti-rich (where N vacancies cost nothing)": {"r²SCAN": 5.49, "PBEsol": 5.97, "RPBE": 4.7, "optB86b-vdW": 5.81}, "N-rich (where Ti vacancies cost nothing)": {"r²SCAN": 3.61, "PBEsol": 3.77, "RPBE": 3.27, "optB86b-vdW": 3.62}}, "binding energy of the lowest pair, eV": {"r²SCAN": 0.33, "PBEsol": 0.34, "RPBE": 0.33, "optB86b-vdW": 0.32}, "activation energy at a fixed concentration of vacancies, eV": {"r²SCAN": 3.28, "PBEsol": 3.43, "RPBE": 2.94, "optB86b-vdW": 3.29}, "r²SCAN binding energy of a pair 5.18 Å apart, partly with the quicker settings, eV": 0.03, "the path's highest hop that moves the guest": {"in which": "the guest moves 2.81 Å", "its top over the lowest pair, eV": {"r²SCAN": 3.44, "PBEsol": 3.77, "RPBE": 3.2, "optB86b-vdW": 3.57}}, "directions": "That barrier is for travel in all three dimensions.", "agreement": "r²SCAN, PBEsol, RPBE and optB86b-vdW put the migration barrier from 3.27 to 3.77 eV, a spread of 14% of r²SCAN's value."}, "rates": {"about": "Each is log₁₀ of a rate in s⁻¹, as ν exp(−E/kT) with that functional's energy. ν is 6.5 THz, the frequency in a sine-shaped well of the limiting hop's r²SCAN height, length and mass. That leaves out the entropy and the number of equivalent hops, which can add two or more decades, and an error of 0.1 eV is 0.75 decades at 400 °C.", "one pair's passages over the highest saddle": {"100 °C": {"r²SCAN": -36.0, "PBEsol": -38.1, "RPBE": -31.3, "optB86b-vdW": -36.0}, "400 °C": {"r²SCAN": -14.2, "PBEsol": -15.4, "RPBE": -11.7, "optB86b-vdW": -14.3}, "800 °C": {"r²SCAN": -4.1, "PBEsol": -4.9, "RPBE": -2.5, "optB86b-vdW": -4.2}}}, "the lowest form, in r²SCAN": {"form": "The guest is on a site of Ti, 0.06 Å from its centre. Empty site: Ti (4.3 Å from the guest).", "guest's nearest atoms' distances, Å": {"N": [2.12, 2.15, 2.15, 2.15, 2.15, 2.15]}, "guest's Bader charge, e": 1.08, "guest's Bader volume, Å³": 12.8, "guest's moment, μB": 0.0, "relaxation volume, Å³": -2.2, "atoms around the guest (x y z from it, Å)": "N 2.12 0.00 0.00; N 0.07 0.00 -2.15; N 0.07 -2.15 0.00; N -2.15 0.01 0.01; N 0.07 0.00 2.15; N 0.07 2.15 0.01; Ti -2.04 0.01 -2.08; Ti -2.04 -2.09 0.01; Ti -2.05 2.10 0.01; Ti -2.05 0.01 2.10; Ti 0.06 -2.11 -2.11; Ti 0.05 2.12 -2.11; Ti 0.05 -2.11 2.12; Ti 0.05 2.12 2.12; Ti 2.24 0.00 -2.06; Ti 2.24 -2.06 0.01; Ti 2.24 0.00 2.07; Ti 2.24 2.07 0.00"}, "the highest saddle, in r²SCAN": {"on a hop in which": "an atom of Ti moves 2.82 Å", "that atom's nearest atoms' distances, Å": {"N": [1.86, 1.87, 2.09, 2.09]}, "guest's nearest atoms' distances, Å": {"N": [2.08, 2.08, 2.09, 2.2, 2.2, 2.25], "Ti": [2.45]}, "guest's Bader charge, e": 1.02, "guest's Bader volume, Å³": 12.6, "guest's moment, μB": 0.0, "relaxation volume, Å³": 4.3, "atoms around the guest (x y z from it, Å)": "N -2.07 0.15 0.13; N 0.15 -2.07 0.13; N 0.16 0.16 -2.07; N 0.25 2.18 0.19; N 2.18 0.25 0.19; N -0.08 -0.08 2.24; Ti 1.20 1.20 1.77; Ti -1.95 -1.95 0.13; Ti -1.97 0.16 -2.00; Ti 0.16 -1.97 -2.00; Ti -1.95 2.27 0.18; Ti 2.27 -1.95 0.18; Ti 0.16 2.28 -1.98; Ti 2.28 0.16 -1.98; Ti -2.05 0.18 2.28; Ti 0.18 -2.05 2.28; N -1.96 -1.96 -2.00; Ti 2.42 2.42 -0.02"}, "path": {"about": "Energies here are r²SCAN's with the quicker settings, over form A, which is the lowest with the final ones. These hops can be repeated without end, and each round advances the guest by 1.5 Å along [1 0 -1] on average.", "forms": {"A": {"energy, eV": 0.0, "form": "The guest is on a site of Ti, 0.06 Å from its centre. Empty site: Ti (4.3 Å from the guest)."}, "B": {"energy, eV": 0.19, "form": "The guest is on a site of Ti, 0.09 Å from its centre. Empty site: Ti (2.9 Å from the guest)."}}, "hops": [{"from": "B", "to": "B", "in which": "an atom of Ti moves 2.82 Å", "top, eV": 3.57}, {"from": "B", "to": "B", "in which": "the guest moves 2.81 Å", "top, eV": 3.51}]}, "run_times": ["r²SCAN relaxation of the perfect supercell, in our DFT code (128 atoms): 56 s on 16 vCPUs (AMD EPYC).", "r²SCAN single points at the full cutoff, on the fine mesh with a search for lower electronic states, and on the coarse mesh, in our DFT code, 2 runs (127 to 128 atoms): 384 to 399 s each on 32 vCPUs (AMD EPYC).", "single points in PBEsol, RPBE, optB86b-vdW, in our DFT code, 2 runs (127 to 128 atoms): 239 to 483 s each on 8 vCPUs (Intel Xeon).", "relaxations of a reference crystal or molecule in each functional, in our DFT code, 8 runs (2 atoms): 7 to 26 s each on 8 vCPUs (AMD EPYC).", "a search for forms and paths with the learned potential PET-OMat-S 1.0, which only proposes structures (127 atoms): 369 s on 8 vCPUs (AMD EPYC).", "a stretch of the search for the lowest path, which is many r²SCAN relaxations and elastic bands, in our DFT code (127 atoms): 214 s on one H100.", "r²SCAN single points at the full cutoff, on the fine mesh with a search for lower electronic states, and on the coarse mesh, in our DFT code, 4 runs (127 to 128 atoms): 32 to 42 s each on one H100.", "single points in PBEsol, RPBE, optB86b-vdW, in our DFT code, 2 runs (127 to 128 atoms): 11 to 47 s each on one H100.", "a search for single sites' forms with the learned potential PET-OMat-S 1.0, which only proposes structures, 2 runs (127 to 128 atoms): 59 to 436 s each on 4 vCPUs (AMD EPYC).", "r²SCAN relaxations of one site, in our DFT code, 2 runs (127 to 128 atoms): 64 to 208 s each on 8 vCPUs (AMD EPYC, AMD EPYC 9755)."]}